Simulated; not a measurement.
{"formula": "BiAl2BO6", "space_group": "C2/c", "property": "spin–orbit splittings at the band edges", "method": {"name": "r²SCAN with spin–orbit coupling", "program": "dft", "known_error": "In our tests on 11 semiconductors with no atom heavier than tellurium, r²SCAN's split-off energies were typically 5% under the measured ones (in Carrier and Wei, arXiv:cond-mat/0403409), while its gaps are usually too narrow, and its spin splittings have had only one test against measurement (Sakano et al., arXiv:1205.3005)."}, "notes": ["The bands, and so the gap, were made self-consistent with spin–orbit coupling, with no atom moved.", "The crystal has an inversion, which with time reversal keeps every level twofold, so no band's spins are split.", "Coordinates of k are in the reciprocal axes of the conventional cell.", "The remaining notes are on the crystal's structure and ground state.", "With spin–orbit coupling a gap in r²SCAN is usually too narrow, so it needn't be nearer the real one than the gap without."], "values": {"r²SCAN_gap_without_the_coupling_eV": 3.91, "r²SCAN_gap_with_the_coupling_eV": 3.39, "valence_top_at": "near k = (0.6, 0, 0.15)", "conduction_bottom_at": "near k = (0.85, 0, −0.02)", "valence_spin_splitting_meV": 0, "valence_spin_splitting_coefficient_α_eV_Å": 0, "conduction_spin_splitting_meV": 0, "conduction_spin_splitting_coefficient_α_eV_Å": 0}, "structure": {"cell": {"a": 10.354, "b": 8.589, "c": 5.941, "beta": 119.38}, "sites": [["Bi", "4e", 0, 0.1912, 0.25], ["Al", "8f", 0.2045, 0.432, 0.147], ["B", "4e", 0, 0.8141, 0.25], ["O", "8f", 0.0886, 0.2771, 0.9822], ["O", "8f", 0.1019, 0.0899, 0.7], ["O", "8f", 0.1706, 0.4212, 0.4162]], "relaxed_in": "r²SCAN", "starting_structure": "a calculated one from the Alexandria database"}, "ground_state": {"method": "r²SCAN", "program": "dft", "energy_above_hull_meV_per_atom": 96, "magnetic_order": "none"}, "notes_on_the_results": {"notes": ["Without the coupling, neither edge is a threefold level that lies clear of the other bands, so no split-off energy is given.", "The remaining notes are on the crystal's structure and ground state.", "Without spin–orbit coupling, a wide gap in r²SCAN of an oxide of Bi is typically within about 10% of the measured edge of absorption."]}, "run_times": {"this_property": ["r²SCAN+SOC single point with band energies (20 atoms, 45 k-points, with a search for the band edges over many further k-points): 20 s on 16 vCPUs (AMD EPYC)."]}}